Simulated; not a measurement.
{"formula": "Zr3P", "space_group": "Pnma", "property": "plasma frequency and Fermi velocity", "method": {"name": "r²SCAN", "program": "The DFT code and BoltzTraP2 26.3.1", "known_error": "In our tests on 28 metals, its plasma frequencies missed the measured ones by 13% in the median and were mostly too high, most of all in the magnets Fe and FeSn, at 1.7 and 2.6 times the measured."}, "notes": ["BoltzTraP2 interpolated the bands from 756 irreducible k-points. The sums over the Fermi surface are at 300 K, without spin–orbit coupling. The plasma frequency is Drude's, unscreened. All electrons are taken to have one mean free path λ, which isn't calculated. Correlations that make electrons heavier are left out."], "structure": {"cell": {"a": 6.858, "b": 8.368, "c": 5.556}, "sites": [["Zr", "4c", 0.0247, 0.25, 0.1205], ["Zr", "8d", 0.1885, 0.0444, 0.6342], ["P", "4c", 0.3894, 0.25, 0.9119]], "relaxed_in": "r²SCAN", "starting_structure": "a calculated one from the Alexandria database"}, "values": {"plasma_frequency_eV": 2.62, "rms_fermi_velocity_1e5_m_per_s": 2.58, "resistivity_times_mean_free_path_1e-16_ohm_m2": 19.6, "lowest_plasma_frequency_eV": 2.25, "highest_plasma_frequency_eV": 2.87, "resistivity_times_mean_free_path_along_best_axis_1e-16_ohm_m2": 16.8, "resistivity_times_mean_free_path_along_worst_axis_1e-16_ohm_m2": 26.4}, "ground_state": {"method": "r²SCAN", "program": "dft", "energy_above_hull_meV_per_atom": 19, "magnetic_order": "none"}, "notes_on_the_results": {"notes": ["The plasma frequency is 2.87 eV along a, 2.69 along b and 2.25 along c, with a root mean square of 2.62. On their own k-mesh, these sums have 0.78 states per eV and atom at the Fermi level.", "The resistivity times λ is 16.8 × 10⁻¹⁶ Ω m² along a, 17.9 along b and 26.4 along c, with a harmonic mean of 19.6.", "The remaining notes are on the crystal's structure and ground state.", "The crystal lies 19 meV per atom above another structure of this formula, one from the Materials Project in space group P4_2/n."]}, "run_times": {"this_property": ["r²SCAN single point with band energies, 7 runs (16 atoms, 144 k-points): from 11 s (bands at 54 k-points) to 58 s (bands at 320 k-points) on 16 vCPUs, summing to 2.8 min.", "BoltzTraP2, band interpolation and Boltzmann transport, 4 runs (16 atoms): from 4 s (10 bands, 54 irreducible k-points) to 7 s (9 bands, 756 irreducible k-points) on 4 vCPUs (AMD EPYC), summing to 20 s.", "Together these used 46 vCPU-minutes."]}}